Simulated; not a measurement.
{"formula": "C7H8Cl3N", "space_group": "P2_1/c", "property": "orbital make-up of the electronic states", "method": {"name": "r²SCAN+rVV10, with Löwdin's projections of the states", "program": "our DFT code", "known_error": "In our tests on 61 crystals, our DFT code and VASP agreed within 0.05 eV on a centre and 1 point on a share nine times in ten, but another choice of orbitals often changes a share by 10 to 60% of itself, and typically moves a centre by 0.1 eV, or by 0.3 for an early metal's d and 0.7 for a metal's p."}, "notes": ["Our DFT code projects the states on free atoms' orbitals, made orthogonal by Löwdin's method, and our own script averages over energy, so counts and shares are approximate.", "A shell's centre is the mean energy of the middle 80% of its filled states, over all its element's atoms, and its marks are the means around their 10% and 90% points. Its count includes its share of the bonds, so a formally empty shell has one too.", "Energies are from the valence-band top, and states are counted down to −12 eV. A shell may have gaps between its marks, so its centre is a mean and needn't be a level. Weight in a distant band can pull a mark far out, and the centre too.", "The shares of the highest filled and the lowest empty state are means over any states that are degenerate with them. Those within 0.3 eV can differ, since a flatter band nearby can outweigh that state.", "The rest of the states lies in shells that aren't named, such as most elements' outer s, or in no orbital, as between the atoms.", "The remaining notes are on the crystal's structure and ground state.", "In a crystal of molecules, the gap in r²SCAN+rVV10 was typically 35 to 45% narrower than by G₀W₀ in our tests."], "caution": "Some of these results are doubtful; see the notes after them.", "values": {"filled_shells": {"C 2p": {"electrons_per_atom": 2.7, "centre_eV": -5.01, "lower_mark_eV": -8.6, "upper_mark_eV": -1.7}, "H 1s": {"electrons_per_atom": 0.6, "centre_eV": -5.68, "lower_mark_eV": -9.6, "upper_mark_eV": -2.8}, "N 2p": {"electrons_per_atom": 3.4, "centre_eV": -6.62, "lower_mark_eV": -10.6, "upper_mark_eV": -2.3}, "Cl 3p": {"electrons_per_atom": 5.3, "centre_eV": -1.49, "lower_mark_eV": -5.0, "upper_mark_eV": -0.1}}, "shares_within_0.3_eV_of_the_valence_band_top_percent": {"Cl 3p": 92, "C 2p": 5, "the rest": 2}, "shares_within_0.3_eV_of_the_conduction_band_bottom_percent": {"C 2p": 65, "N 2p": 21, "Cl 3p": 8, "H 1s": 1, "the rest": 5}, "shares_of_the_highest_filled_state_percent": {"Cl 3p": 86, "C 2p": 12, "the rest": 1}, "shares_of_the_lowest_empty_state_percent": {"C 2p": 62, "N 2p": 22, "Cl 3p": 10, "H 1s": 1, "the rest": 5}}, "structure": {"cell": {"a": 7.113, "b": 14.447, "c": 8.341, "beta": 98.11}, "sites": [["C", "4e", 0.01, 0.1751, 0.3341], ["C", "4e", 0.1034, 0.6047, 0.2385], ["C", "4e", 0.212, 0.1633, 0.4042], ["C", "4e", 0.2483, 0.72, 0.7047], ["C", "4e", 0.2937, 0.6226, 0.292], ["C", "4e", 0.3076, 0.6218, 0.6925], ["C", "4e", 0.3666, 0.7108, 0.2759], ["H", "4e", 0.0264, 0.1877, 0.9015], ["H", "4e", 0.0431, 0.537, 0.2529], ["H", "4e", 0.2097, 0.5815, 0.6075], ["H", "4e", 0.2779, 0.1076, 0.3448], ["H", "4e", 0.2903, 0.228, 0.4029], ["H", "4e", 0.3853, 0.5681, 0.3481], ["H", "4e", 0.4521, 0.6159, 0.664], ["H", "4e", 0.5137, 0.7262, 0.3207], ["N", "4e", 0.0659, 0.7405, 0.651], ["Cl", "4e", 0.218, 0.132, 0.615], ["Cl", "4e", 0.2275, 0.0987, 0.9969], ["Cl", "4e", 0.3064, 0.5696, 0.889]], "relaxed_in": "r²SCAN+rVV10", "starting_structure": "a measured one from the Crystallography Open Database"}, "ground_state": {"method": "r²SCAN+rVV10", "program": "our DFT code", "energy_above_hull_meV_per_atom": 182, "magnetic_order": "none"}, "notes_on_the_results": {"notes": ["What a shell has below the lowest energy that is counted, as in the 2s bands of N, O and F, is left out, so its count can be short. That limit may run through a band here, so the marks and centres of N 2p may depend on it."]}, "run_times": {"this_property": ["Our DFT code, r²SCAN+rVV10 single point with density of states (76 atoms, 36 k-points, 224-point k-mesh for the density of states): 4.3 min on 16 vCPUs (Intel Xeon)."]}}